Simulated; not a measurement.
{"formula": "C9H5N", "space_group": "P-1", "property": "Bader charges", "method": {"name": "r²SCAN+rVV10, with Bader's analysis of an all-electron density by linearised augmented plane waves (LAPW), on the structure that was relaxed by PAW", "program": "dft", "known_error": "We give no figure for the error by LAPW, which is used since the crystal has a C–C bond under 1.3 Å. How the electrons of a short C–C bond, triple or double, are divided between its two carbons is sensitive to the method and the basis, so those carbons' own charges are less sure than an element's mean."}, "notes": ["Sites are numbered by element in the order of the structure's list, and are given only where an element's atoms differ by 0.05 e or more.", "A Bader charge is not an oxidation state: in a salt it's usually smaller, and in an alloy it also counts how the atoms share the space.", "Our own script averages the atoms' charges, and gives any maximum of the density on a bond between two like atoms of a non-metal or metalloid to those atoms.", "The remaining notes are on the crystal's structure and ground state.", "In a crystal of molecules, the gap in r²SCAN+rVV10 was typically 35 to 45% narrower than by G₀W₀ in our tests."], "values": {"mean_charges_e": {"C": 0.08, "H": 0.1, "N": -1.26}, "charges_of_unlike_sites_e": {"C1": 0.0, "C2": 0.57, "C3": 0.56, "C4": 0.09, "C5": -0.01, "C6": -0.1, "C7": -0.12, "C8": 0.0, "C9": -0.26, "H1": 0.07, "H2": 0.05, "H3": 0.06, "H4": 0.06, "H5": 0.28}, "mean_basin_volumes_Å3": {"C": 12.5, "H": 6.3, "N": 15.6}}, "structure": {"cell": {"a": 3.731, "b": 8.783, "c": 10.18, "alpha": 104.53, "beta": 93.53, "gamma": 92.66}, "sites": [["C", "2i", 0.0221, 0.3953, 0.193], ["C", "2i", 0.058, 0.1409, 0.2995], ["C", "2i", 0.0778, 0.6029, 0.6779], ["C", "2i", 0.1492, 0.2568, 0.1136], ["C", "2i", 0.1661, 0.1264, 0.1694], ["C", "2i", 0.2596, 0.2495, 0.9823], ["C", "2i", 0.3575, 0.2424, 0.8691], ["C", "2i", 0.4263, 0.7665, 0.3668], ["C", "2i", 0.4683, 0.2361, 0.7442], ["H", "2i", -0.004, 0.501, 0.8456], ["H", "2i", 0.0688, 0.0415, 0.3448], ["H", "2i", 0.1751, 0.4965, 0.6144], ["H", "2i", 0.2645, 0.017, 0.1127], ["H", "2i", 0.3165, 0.7598, 0.4615], ["N", "2i", 0.0619, 0.727, 0.6244]], "relaxed_in": "r²SCAN+rVV10", "starting_structure": "a measured one from the Crystallography Open Database"}, "ground_state": {"method": "r²SCAN+rVV10", "program": "dft", "energy_above_hull_meV_per_atom": 469, "magnetic_order": "none"}, "run_times": {"this_property": ["r²SCAN+rVV10 all-electron LAPW single point with Bader charges (30 atoms, 144 k-points): 3.8 min on 16 vCPUs (Intel Xeon)."]}}